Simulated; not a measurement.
{"formula": "CuZnP", "space_group": "C2", "property": "optical response and colour of a metal", "method": {"name": "r²SCAN", "program": "dft", "known_error": "In our tests on 21 metals, its reflectance near 633 nm missed the measured one by 4 percentage points in the median, but by 19 to 28 in copper, TiN and AuAl₂, and in an earlier test by 38 in VN."}, "notes": ["The spectrum is that of independent particles, without local fields or spin–orbit coupling. The free electrons' damping isn't calculated, but taken as 0.1 eV. The transitions between bands are smeared by 0.1 eV, and their lifetimes, which would smooth peaks and dips, are left out.", "A reflectance is a flat surface's at normal incidence, and the colour is that of its mirror reflection in daylight. They and ε are means over polarisations. The film is free-standing and has that mean ε, and the sunlight is AM1.5G. The sphere is far smaller than the wavelength, and a value for a range is a mean over photon energy.", "r²SCAN puts the filled d bands of Cu too high, so any transitions from them begin too low, in a true metal by some tenths of an eV."], "caution": "Some of these results are doubtful; see the notes after them.", "structure": {"cell": {"a": 6.956, "b": 4.155, "c": 6.909, "beta": 110.96}, "sites": [["Cu", "4c", 0.1323, 0, 0.4102], ["Zn", "4c", 0.105, 0.3925, 0.8569], ["P", "4c", 0.2277, 0.8659, 0.7564]], "relaxed_in": "r²SCAN", "starting_structure": "a calculated one from the Alexandria database"}, "values": {"unscreened_plasma_energy_of_free_electrons_eV": null, "polarisation_of_plasmon_and_onset": "none, as they are those of the mean ε", "lowest_plasmon_eV": null, "interband_onset_eV": 1.19, "reflectance_percent": {"450 nm": 49, "550 nm": 47, "633 nm": 46, "650 nm": 46}, "permittivity_at_633_nm": {"ε1": 22, "ε2": 12}, "interband_ε2": {"0.5 eV": 0.01, "0.75 eV": 0.02, "1 eV": 0.44, "1.25 eV": 1.4, "1.5 eV": 4.5, "2 eV": 12, "3 eV": 23, "5 eV": 11}, "colour_CIELAB": {"L*": 74, "a*": 1, "b*": -3, "C*": 3}, "sunlight_absorbed_by_an_opaque_piece_percent": 56, "daylight_through_a_10_nm_film_percent": 24, "width_of_hyperbolic_range_eV": 0.0, "absorption_of_a_small_sphere_in_water_um2_per_um3": {"400 to 700 nm": 5.7, "700 to 1350 nm": 0.71}, "mean_interband_ε2_from_800_to_2500_nm": 1.1}, "ground_state": {"method": "r²SCAN", "program": "dft", "energy_above_hull_meV_per_atom": 70, "magnetic_order": "none"}, "notes_on_the_results": {"notes": ["In this method it is a semimetal, whose few free carriers depend on how the Fermi level is smeared. Their plasma energy comes out about 0.6 eV (0.7 along b, 0.6 at 54° from c and 0.4 at 33° from a), which is too rough to count as a value, and the plasmon gets none either.", "Up to 8 eV, the mean ε₂ of the transitions between bands has a local peak of 26 at 3.2 eV. It first reaches 1 at 1.19 eV.", "At 633 nm, depending on the polarisation, the reflectance runs from 44 to 47%, a contrast of 3 points.", "The absorption of a small sphere of it in water has no strong, clear peak between 0.5 and 5 eV, but rises to 46 μm² per μm³ by 5 eV. The sphere's plasmon needs ε₁ near −3.5 and a small ε₂.", "From 3.31 eV to 3.75 eV, ε₁ is negative for one polarisation and positive for another, and that is the widest of several such stretches. But to count as hyperbolic it has to be larger in size than ε₂ in both, and no such range is 0.05 eV wide. Within that stretch it comes nearest at 3.48 eV, where ε is −2.0 + 19i along c and 1.5 + 19i perpendicular to the bc plane.", "The remaining notes are on the crystal's structure and ground state.", "Started from a learned potential's guess instead, DFT relaxes the crystal into another form, with space group R-3m and 14.89 Å³ per atom, which is 4 meV per atom lower.", "The ground state's bands, in r²SCAN, touch or overlap only slightly, and that functional can close a real gap."]}, "run_times": {"this_property": ["r²SCAN single point with independent-particle optics (6 atoms, 720 k-points, 180-point k-mesh for the optics, 66 bands, k·p interpolation between the k-points): 58 s on 4 vCPUs (Intel Xeon)."]}}